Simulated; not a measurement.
{"formula": "Cu2HgSnSe3S", "space_group": "Cm", "property": "point defect", "of": {"defect": "interstitial H"}, "method": {"name": "r²SCAN supercell at one k-point, searched from several starting structures in PBEsol, corrected for its size, and set against HSE06's band edges", "program": "VASP 6.6.1, with our DFT code for the band edges and the permittivity, and pydefect 0.10.1 for the correction", "known_error": "Hydrogen's levels were 0.07 eV from measured ones on average in eight semiconductors; formation energies were 0.5 eV off for Schottky and Frenkel pairs, nearly all in halides, and a like calculation of neutral oxygen vacancies was 0.8 eV off; those tests had no host whose gap r²SCAN closes."}, "notes": ["Charges from +1 to −1 were calculated, in a supercell of 48 atoms whose images lie 10.8 Å apart. There, at one mean-value k-point, away from Γ, VASP relaxed twelve defect structures with PBEsol, and then, with r²SCAN, the best at each charge that the defect held. A relaxation stops, often at its first step in the second functional, once it is predicted to gain under 4 meV more in the first or 8 meV in the second, and that gain is counted. One that runs out of steps may have up to 50 meV left. The size correction (after Kumagai and Oba) uses a static permittivity of 16.1 to 18.6 by axis, from our DFT code's perturbation theory with r²SCAN. That functional gives this crystal next to no gap, so the permittivity is a rough one, from a coarse k-mesh that avoids the points of high symmetry.", "H₂ is taken as no richer than at 1000 K and 1 bar, and all else is at 0 K. Steam and hydrogen's other gaseous compounds are counted only as solids at 0 K, so in a crystal that hydrogen reduces easily the true formation energy is higher.", "The remaining notes are on the crystal's structure and ground state.", "r²SCAN puts Cu's and Ag's filled d levels too high, so such a compound's gap is typically 0.6 to 1.1 eV too narrow, and can close."], "caution": "Some of these results are doubtful; see the notes after them.", "values": {"host_band_gap_eV": 0.41, "stable_charges": [1, 0], "transition_levels": [{"charges": "+1/0", "above_valence_band_eV": 0.4, "below_conduction_band_eV": 0.01, "kind": "shallow donor"}], "formation_energy_with_fermi_level_at_valence_band_top_eV": {"+1": 0.87, "0": 1.27}, "formation_energy_with_fermi_level_in_mid_gap_eV": 1.07, "growth_for_these_energies": {"favours_the_defect": "most", "chemical_potentials_from_elements_at_0_K_eV": {"H": -0.71}, "in_equilibrium_with": ["H₂ gas at 1000 K and 1 bar"]}}, "structure": {"cell": {"a": 8.185, "b": 8.199, "c": 6.979, "beta": 125.59}, "sites": [["Cu", "4b", 0, 0.2354, 0], ["Hg", "2a", 0.4898, 0, 0.4815], ["Sn", "2a", 0.9987, 0, 0.4839], ["Se", "2a", 0.611, 0, 0.1987], ["Se", "4b", 0.1371, 0.2431, 0.7715], ["S", "2a", 0.0982, 0, 0.2107]], "relaxed_in": "r²SCAN", "starting_structure": "a calculated one from the Open Quantum Materials Database"}, "ground_state": {"method": "r²SCAN", "program": "our DFT code", "energy_above_hull_meV_per_atom": 11, "magnetic_order": "none"}, "notes_on_the_results": {"notes": ["Aligned by the mean electrostatic potential, HSE06's valence-band top lies 0.53 eV below r²SCAN's, and its conduction-band bottom 0.12 eV below r²SCAN's, whose gap is 0.00 eV with the supercell's settings. Since its bands meet or nearly do, r²SCAN's edges needn't be the same states as HSE06's, so whatever rests on them is rough. Spin–orbit coupling is left out, and may narrow that gap by up to a few tenths of an eV. Unless it is said below, a deep level stays put while those edges move, so its depth changes by that edge's shift.", "The level (+1/0) is shallow: no deeper state of its electron was found by a search that began in PBEsol, and a hydrogen-like model with a calculated band mass of 0.12 free-electron masses binds it by under 0.01 eV.", "At a charge of +1, it has 1 S at 1.38 Å, and one Cu atom has moved 0.8 Å away from it.", "With the Fermi level at the valence-band top, the formation energy is 2.66 eV at a charge of −1. By these runs that charge is never stable, and in a larger cell the defect may not keep it.", "Only its likeliest places were calculated, so a lower one may have been missed. With so narrow a gap in r²SCAN the bands are far from parabolic, so the band mass is rough, and so is a shallow level's depth. Only the nearest neighbours are listed, so longer bonds may be left out."]}, "run_times": {"this_property": ["Our DFT code, r²SCAN single point (8 atoms, 60 k-points): 9 s on 4 vCPUs (Intel Xeon 6975P-C).", "Our DFT code, HSE06 single point with band energies, 2 runs (8 atoms, 75 k-points): 86 s (bands at 5 k-points) and 2.2 min (bands at 3 k-points) on 16 vCPUs (AMD EPYC).", "Our DFT code, HSE06 single point (8 atoms, 75 k-points): 80 s on 16 vCPUs (AMD EPYC).", "Our DFT code, r²SCAN single point with band energies (8 atoms, 100 k-points, bands at 4 k-points): 17 s on 4 vCPUs (Intel Xeon 6975P-C).", "Our DFT code, r²SCAN DFPT permittivity and Born charges with their ground state (8 atoms, 45 k-points): 6.6 min on 4 vCPUs (AMD EPYC 9R45).", "Our DFT code, r²SCAN DFPT Γ-point phonons with their ground state (8 atoms, 45 k-points): 35 min on 4 vCPUs (AMD EPYC 9R45).", "pydefect, finite-size charge corrections, 12 runs: 2 to 3 s each on 4 vCPUs, summing to 32 s.", "Its runs, timed or not, include those on the perfect crystal, and any on an element, but not those behind its hull of competing phases."]}}